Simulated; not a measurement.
{"formula": "C7H6CuMo2N4O7", "space_group": "P-1", "property": "surface energy and band edges", "of": {"face": "(1 0 2)", "termination": "O (out of OH), with O at 0.74 Å, O at 0.83 Å, H (out of OH) at 0.94 Å and MoC3OH3 at 1.28 Å beneath it as cut"}, "method": {"name": "r²SCAN+rVV10 on a slab, with HSE06 for the band edges that are marked so", "program": "dft", "known_error": "Magnets with a gap are untested, and on ten faces of other crystals ionisation energies were on average 0.8 eV too low in r²SCAN and 0.4 eV off in HSE06, and up to 1.7 and 1.1 too low."}, "notes": ["The slab was started in the crystal's magnetic order, and no other was tried at the face.", "The band edges are the crystal's own, and leave out the face's states in the gap.", "Layers, chains or molecules can stay where the learned potential left them, with forces under the limit, so the outer atoms' moves are unsure.", "The moments are sizes, for each element's outermost atoms, however deep those lie. Each is within a sphere whose radius is about 0.4 of its atom's shortest bond, so a change in that bond at the face changes the value by that alone.", "The cut isn't flat, but goes round some atoms.", "The cut breaks 2.7 Mo–O (2.39 to 2.45 Å) and 1.3 Cu–O (2.41 Å) bonds per nm², for the two new faces together.", "The slab's atoms weren't shaken in DFT, so any distortion that orders the orbitals at the face may have been missed. In our tests with a U on six faces whose ions have a choice of orbitals, shaking lowered two surface energies, by 12 and 23%.", "The slab is bare and stoichiometric. A learned potential (PET-OMat) chose its cut and starting positions, from which r²SCAN+rVV10 relaxed it, with its middle held. A reconstruction may have been missed.", "The remaining notes are on the crystal's structure and ground state.", "r²SCAN binds monovalent Cu in oxides too weakly against divalent Cu and the metal, by about 0.1 eV for each Cu atom in our test against measurement. So it makes Cu₂O unstable against CuO and Cu, though the real one is stable.", "Without a U, the gap in r²SCAN+rVV10 of a compound with moments on an open d shell can be several times too narrow.", "r²SCAN+rVV10 can choose the wrong magnetic order, or give one to a crystal that really has none."], "caution": "Some of these results are doubtful; see the notes after them.", "values": {"surface_energy_J_per_m2": 0.23, "ionisation_energy_eV": 6.76, "electron_affinity_eV": 4.96, "ionisation_energy_hse06_eV": 7.62, "electron_affinity_hse06_eV": 4.64, "gap_at_face_eV": 1.65, "filled_surface_states_above_valence_top_eV": 0.15, "tensile_surface_stress_averaged_over_directions_N_per_m": -0.2, "outer_atoms_move_out_from_slab_middle_A": {"O": -0.01}, "moment_within_spheres_of_topmost_atoms_μB": {"Cu": 0.64}, "their_moment_within_spheres_in_the_crystal_μB": {"Cu": 0.64}}, "structure": {"cell": {"a": 5.088, "b": 9.415, "c": 12.194, "alpha": 110.54, "beta": 94.09, "gamma": 90.74}, "sites": [["Cu", "2i", 0.2483, 0.0719, 0.1193], ["Mo", "2i", 0.1728, 0.0662, 0.7229], ["Mo", "2i", 0.3713, 0.1177, 0.4395], ["C", "2i", 0.0361, 0.6557, 0.7192], ["C", "2i", 0.0667, 0.5007, 0.6646], ["C", "2i", 0.1963, 0.7355, 0.0229], ["C", "2i", 0.2744, 0.5477, 0.2335], ["C", "2i", 0.306, 0.3926, 0.182], ["C", "2i", 0.3114, 0.6096, 0.9486], ["C", "2i", 0.4958, 0.3281, 0.0991], ["O", "2i", 0.0436, 0.1605, 0.4126], ["O", "2i", 0.0543, -0.0029, 0.8297], ["O", "2i", 0.1227, 0.8777, 0.3373], ["O", "2i", 0.3148, 0.2409, 0.8062], ["O", "2i", 0.3398, 0.0447, 0.5685], ["O", "2i", 0.4883, 0.9265, 0.7078], ["O", "2i", 0.485, 0.7069, 0.4841], ["N", "2i", 0.0913, 0.5949, 0.3092], ["N", "2i", 0.1516, 0.2926, 0.2077], ["N", "2i", 0.3136, 0.8637, 0.0194], ["N", "2i", 0.4991, 0.175, 0.055], ["H", "2i", 0.0354, 0.7421, 0.077], ["H", "2i", 0.0832, 0.716, 0.3442], ["H", "2i", 0.1642, 0.738, 0.7037], ["H", "2i", 0.2137, 0.4527, 0.603], ["H", "2i", 0.2662, 0.4907, 0.9303], ["H", "2i", 0.3942, 0.6338, 0.2174]], "relaxed_in": "r²SCAN+rVV10", "starting_structure": "a measured one from the Crystallography Open Database", "slab": {"atoms": 270, "thickness_A": 18.2, "surface_cell": {"a": 9.42, "b": 16.43, "gamma": 104.6}}}, "ground_state": {"method": "r²SCAN+rVV10", "program": "dft", "energy_above_hull_meV_per_atom": 199, "magnetic_order": "antiferromagnetic"}, "notes_on_the_results": {"notes": ["Relaxing forms new O–H bonds of 0.97 Å.", "It moves H atoms by up to 1.5 Å, so the values are of a face that has rearranged, and may no longer end as it was cut.", "The surface stress isn't converged with thickness: a thinner slab gives 0.0 N/m.", "Another cut of this face gives 0.24 J/m².", "The remaining notes are on the crystal's structure and ground state.", "Its volume ends 7% smaller than in the measured structure from which it began. The calculation leaves out thermal and zero-point expansion."]}, "run_times": {"this_property": ["The learned potential PET-OMat, first guess at the structure, which DFT may not use (54 atoms): 45 s on 4 vCPUs (AMD EPYC).", "The learned potential PET-OMat, screening and relaxations of candidate slabs, 6 runs: from 10 s (at most 96 atoms) to 24 min (at most 200 atoms, 12 faces) on 16 vCPUs (AMD EPYC), summing to 41 min.", "r²SCAN+rVV10 relaxation in a fixed cell, 7 runs (spin-polarised, cell with vacuum): from 2.4 min (108 atoms, 4 k-points, 12 steps) to 9.4 min (162 atoms, 10 k-points, 12 steps) on 16 vCPUs, summing to 42 min.", "r²SCAN+rVV10 single point, 13 runs (spin-polarised): from 35 s (54 atoms, 24 k-points) to 6.6 min (270 atoms, 6 k-points, cell with vacuum) on 16 vCPUs, summing to 29 min.", "r²SCAN+rVV10 single point with band energies, 4 runs (spin-polarised): from 26 s (54 atoms, 16 k-points, bands at 1 k-point) to 14 min (270 atoms, 6 k-points, bands at 14 k-points, cell with vacuum) on 16 vCPUs, summing to 36 min.", "HSE06 single point with band energies (54 atoms, 16 k-points, bands at 4 k-points, spin-polarised): 95 s on 32 vCPUs (AMD EPYC).", "HSE06 single point, 3 runs (spin-polarised, cell with vacuum): from 6.3 min (162 atoms, 2 k-points) to 8.4 min (108 atoms, 4 k-points) on 16 vCPUs (AMD EPYC), summing to 22 min.", "Together these used 46 vCPU-hours.", "These runs were for 4 cuts of its faces together."]}}